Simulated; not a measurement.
{"material": "amorphous SiO₂/largely crystalline HfO₂ with an oxide layer of 75% Cs and 25% Mg", "family": "dipole layers between amorphous silica and largely crystalline hafnia", "design": {"dopant": "Cs", "codopant": "Mg", "share": 25}, "added_cations_1e14_per_cm2": {"Cs": 5.44, "Mg": 1.81}, "method": "Learned potentials made this structure. NEP89 quenched the two films, and PET-MAD relaxed them, and then, with every mass set to 25 u, melted the middle of the stack at 5000 K, held it at 3200 K for 4.5 ps, cooled it to 1400 K in 9 ps and then to 100 K, and relaxed it. r²SCAN at 500 eV (PAW, Γ point, dipole correction) then relaxed it for up to 12 steps, towards 0.12 eV/Å. Atoms tagged 0 stayed where the potentials put them, and those tagged 2 moved as one body. The undoped stacks' and crystalline oxides' values were calculated beforehand in the DFT code, with the same PAW files. A threshold shift is the vacuum step of a blank, which is the same stack with a layer of HfO₂, less this stack's.", "check_against_measurements": "This method missed its check: for six elements, differences between mean shifts were 0.32 V off, where 0.25 was allowed and predicting no change gives 0.44. That supports a large change's direction, and not its size. The other quantities are unchecked. No measured shift was compared for Cs.", "limits": "There is no silicon channel, gate metal or fixed charge, and the layer was put at the interface by hand. The potentials have no explicit long-range electrostatics. PET-MAD's energies favour large dipoles more than r²SCAN's do, so it probably exaggerates differences between layers. The slab's free faces can set its gap. The melt's height is fixed by an assumed volume for each oxide, which the added thickness mostly repeats.", "note": "This is one small glass. Its step scatters from glass to glass by 0.6 to 1.2 V, depending on the layer, so only the mean of many is a prediction. A state's shares are as the DFT code divides it among the atoms, and another division would give other shares.", "zero_of_the_shifts": "The blank only adds HfO₂ to HfO₂, which should shift nothing, yet its vacuum step lies 0.26 ± 0.05 V from that of the stack with no layer, for an unknown cause. So the zero of these shifts is unsure by about that much, and those from the blank were mostly more negative than the measured ones.", "threshold_shift_of_all_cells_V": {"mean": -1.752, "standard_error": 0.116, "cells": 122, "mean_from_the_stack_with_no_layer": -1.481}, "r2SCAN": {"vacuum_step_hafnia_less_silica_eV": 2.001, "slab_gap_eV": 3.252, "highest_filled_state_shares": {"Si": 0.0, "O": 0.95, "Hf": 0.05, "Cs": 0.0, "Mg": 0.0}, "lowest_empty_state_shares": {"Si": 0.26, "O": 0.68, "Hf": 0.0, "Cs": 0.04, "Mg": 0.01}, "threshold_shift_V": -2.397, "largest_force_left_eV_per_angstrom": 0.044, "dopants": {"Cs": {"effective_coordination_number": 5.86, "oxygen_bond_angstrom": 3.038, "share_of_its_oxygens_on_Si": 0.51, "share_of_its_oxygens_on_Hf": 0.54}, "Mg": {"effective_coordination_number": 3.86, "oxygen_bond_angstrom": 1.954, "share_of_its_oxygens_on_Si": 0.62, "share_of_its_oxygens_on_Hf": 0.5}}, "Si_O_Si_bridges": 46, "oxygens_on_one_Si": 5, "O_O_bonds": 0}, "structure_from_the_learned_potentials": {"cell_angstrom": [10.5, 10.5, 31.0], "elements": "Si O O Si Si Si Si O O Si Si O Si O O O O O O Si O O Si O O O O Si O Si O Si O O O O O O Si O O O Si O Si O Si Si O Si O Si Si O O Si O O O O O O O Si O Si O O O O O O O O O O Hf O O O O O O Hf Hf O Hf Hf Hf Hf O Hf O O Hf Hf Hf O O O O O O Hf Hf O O O O O O O Hf O O Hf O O O O O Hf O Hf O O O O O O O Hf O Hf O Hf Hf O O O Hf O Hf Hf Cs O O Cs Cs Mg O Cs Cs O Cs Mg O", "tags": "1110011111001010100011011001101010001010101110000111001010011011011101011112112112111111121112112111212211211121221112212111221212211211211122111111111111111", "positions_angstrom": [[0.524, 0.496, 13.464], [4.402, 4.358, 10.644], [3.324, 8.328, 11.845], [3.596, 3.694, 6.612], [5.059, 10.08, 8.432], [7.496, 4.708, 12.142], [2.035, 5.594, 12.683], [9.906, 10.246, 12.428], [7.563, 2.1, 14.666], [1.804, 8.431, 12.433], [6.963, 6.134, 8.199], [6.933, 4.547, 8.49], [9.95, 9.418, 11.026], [4.485, 0.013, 5.222], [6.029, 4.408, 12.771], [4.47, 0.942, 7.736], [1.735, 1.425, 12.496], [0.477, 1.61, 7.879], [4.698, 9.013, 7.284], [1.615, 8.083, 7.071], [3.669, 5.475, 12.857], [10.281, 5.902, 9.323], [4.222, 6.594, 6.565], [10.203, 3.854, 11.035], [7.601, 3.778, 10.806], [10.227, 4.294, 7.221], [6.672, 10.283, 8.598], [4.506, 9.277, 11.354], [3.995, 2.777, 12.719], [5.058, 1.201, 6.218], [8.565, 4.176, 13.206], [3.952, 9.093, 5.82], [10.0, 10.405, 9.734], [4.401, 7.62, 5.284], [2.312, 8.982, 5.862], [0.42, 6.954, 6.998], [1.603, 7.059, 13.263], [8.428, 6.353, 7.497], [4.258, 3.115, 9.608], [5.656, 6.439, 7.307], [0.786, 8.506, 11.155], [4.059, 3.789, 8.16], [3.286, 1.547, 11.929], [3.292, 1.992, 10.345], [7.132, 3.242, 9.359], [4.502, 2.638, 5.768], [7.608, 0.792, 7.7], [0.862, 3.185, 7.696], [8.03, 2.126, 8.571], [7.236, 7.627, 10.982], [3.556, 4.151, 18.179], [0.613, 4.776, 10.17], [9.959, 5.845, 7.737], [2.048, 3.235, 6.596], [8.538, 8.593, 10.969], [10.395, 0.1, 8.133], [6.835, 7.098, 9.514], [1.39, 3.783, 9.123], [3.802, 5.15, 5.964], [4.382, 9.646, 9.801], [4.259, 0.221, 12.133], [8.996, 0.065, 7.27], [1.363, 4.477, 13.551], [4.524, 4.256, 12.253], [0.916, 9.347, 7.872], [8.868, 2.894, 14.174], [5.744, 2.428, 9.62], [5.981, 8.572, 11.607], [6.688, 1.162, 6.384], [1.734, 5.548, 11.083], [2.917, 7.122, 7.48], [7.557, 6.324, 11.9], [4.099, 7.194, 22.621], [3.936, 9.886, 21.876], [7.006, 3.867, 18.546], [6.887, 0.182, 25.778], [8.873, 3.312, 19.34], [9.237, 7.345, 21.983], [8.817, 5.958, 24.138], [1.179, 3.799, 21.276], [1.598, 9.639, 13.466], [10.081, 3.918, 23.397], [8.854, 4.967, 20.475], [4.726, 8.124, 21.048], [0.064, 2.169, 16.731], [10.349, 9.408, 20.462], [1.44, 7.896, 19.721], [7.091, 3.179, 16.49], [0.325, 2.307, 22.464], [5.414, 5.759, 24.648], [1.394, 7.706, 21.661], [5.73, 2.239, 22.9], [7.16, 4.943, 15.918], [3.727, 9.35, 24.606], [5.153, 3.953, 19.522], [10.5, 5.904, 22.772], [7.753, 7.537, 23.432], [5.726, 5.96, 19.814], [1.896, 8.293, 17.387], [6.351, 3.634, 21.211], [6.799, 4.76, 25.622], [0.261, 0.432, 17.765], [0.519, 7.459, 23.902], [5.647, 9.801, 24.588], [1.883, 4.246, 19.417], [3.546, 4.53, 20.697], [7.561, 2.625, 23.689], [6.699, 7.801, 21.524], [8.588, 2.132, 17.626], [1.053, 6.025, 19.175], [2.139, 2.422, 23.523], [1.629, 0.855, 21.572], [2.891, 0.493, 23.351], [6.212, 7.829, 24.758], [5.168, 8.133, 16.832], [7.094, 5.618, 21.149], [4.077, 2.068, 21.728], [6.532, 0.214, 22.971], [4.773, 4.045, 23.625], [4.919, 9.699, 19.502], [3.66, 6.49, 25.15], [3.021, 4.023, 22.563], [3.438, 7.535, 19.579], [3.674, 0.713, 20.252], [8.696, 9.216, 24.049], [10.04, 0.75, 23.493], [3.373, 0.155, 16.935], [9.052, 2.346, 25.728], [9.619, 3.43, 15.482], [1.988, 5.584, 23.116], [4.607, 1.236, 24.175], [0.658, 0.598, 19.724], [2.251, 1.989, 19.205], [8.329, 0.874, 24.609], [6.631, 5.741, 23.037], [10.435, 9.076, 22.682], [8.453, 4.001, 24.823], [4.864, 1.93, 19.077], [2.278, 9.875, 19.471], [9.687, 1.911, 20.602], [2.61, 7.617, 23.906], [1.606, 9.548, 23.654], [3.81, 8.871, 17.926], [3.576, 2.152, 17.333], [7.576, 10.348, 19.926], [0.115, 3.546, 18.374], [0.45, 0.568, 15.11], [7.598, 6.911, 17.778], [6.443, 9.749, 15.036], [1.489, 9.998, 16.494], [1.919, 2.717, 16.402], [4.319, 5.621, 15.718], [0.435, 5.979, 16.005], [9.92, 1.947, 13.332], [7.294, 0.988, 11.821], [0.615, 3.139, 12.471], [5.189, 2.657, 16.324]]}, "structure_after_r2SCAN": {"cell_angstrom": [10.5, 10.5, 31.0], "elements": "Si O O Si Si Si Si O O Si Si O Si O O O O O O Si O O Si O O O O Si O Si O Si O O O O O O Si O O O Si O Si O Si Si O Si O Si Si O O Si O O O O O O O Si O Si O O O O O O O O O O Hf O O O O O O Hf Hf O Hf Hf Hf Hf O Hf O O Hf Hf Hf O O O O O O Hf Hf O O O O O O O Hf O O Hf O O O O O Hf O Hf O O O O O O O Hf O Hf O Hf Hf O O O Hf O Hf Hf Cs O O Cs Cs Mg O Cs Cs O Cs Mg O", "tags": "1110011111001010100011011001101010001010101110000111001010011011011101011112112112111111121112112111212211211121221112212111221212211211211122111111111111111", "positions_angstrom": [[0.549, 0.448, 13.517], [4.416, 4.356, 10.654], [3.359, 8.276, 11.821], [3.596, 3.694, 6.612], [5.059, 10.08, 8.432], [7.531, 4.657, 12.185], [2.032, 5.568, 12.709], [9.953, 10.218, 12.422], [7.587, 2.019, 14.756], [1.835, 8.4, 12.407], [6.963, 6.134, 8.199], [6.933, 4.547, 8.49], [9.983, 9.394, 11.03], [4.485, 0.013, 5.222], [6.044, 4.405, 12.785], [4.47, 0.942, 7.736], [1.748, 1.427, 12.504], [0.477, 1.61, 7.879], [4.698, 9.013, 7.284], [1.615, 8.083, 7.071], [3.665, 5.438, 12.882], [10.289, 5.884, 9.32], [4.222, 6.594, 6.565], [10.195, 3.825, 11.034], [7.606, 3.742, 10.828], [10.227, 4.294, 7.221], [6.672, 10.283, 8.598], [4.529, 9.242, 11.342], [4.039, 2.742, 12.706], [5.058, 1.201, 6.218], [8.573, 4.081, 13.258], [3.952, 9.093, 5.82], [10.008, 10.384, 9.727], [4.401, 7.62, 5.284], [2.312, 8.982, 5.862], [0.42, 6.954, 6.998], [1.609, 7.044, 13.25], [8.428, 6.353, 7.497], [4.263, 3.118, 9.619], [5.656, 6.439, 7.307], [0.821, 8.482, 11.119], [4.059, 3.789, 8.16], [3.282, 1.535, 11.921], [3.287, 1.995, 10.334], [7.135, 3.24, 9.375], [4.502, 2.638, 5.768], [7.608, 0.792, 7.7], [0.862, 3.185, 7.696], [8.03, 2.126, 8.571], [7.273, 7.59, 10.996], [3.57, 3.961, 18.361], [0.612, 4.761, 10.186], [9.959, 5.845, 7.737], [2.048, 3.235, 6.596], [8.575, 8.556, 10.969], [10.395, 0.1, 8.133], [6.857, 7.079, 9.519], [1.39, 3.783, 9.123], [3.802, 5.15, 5.964], [4.385, 9.612, 9.785], [4.254, 0.195, 12.097], [8.996, 0.065, 7.27], [1.349, 4.45, 13.567], [4.54, 4.242, 12.27], [0.916, 9.347, 7.872], [8.888, 2.825, 14.294], [5.745, 2.424, 9.612], [6.008, 8.54, 11.579], [6.688, 1.162, 6.384], [1.733, 5.514, 11.1], [2.917, 7.122, 7.48], [7.619, 6.271, 11.887], [4.094, 6.981, 22.775], [3.931, 9.665, 22.039], [6.961, 3.631, 18.677], [6.903, -0.041, 25.966], [8.851, 3.116, 19.476], [9.241, 7.104, 22.17], [8.833, 5.736, 24.326], [1.188, 3.59, 21.469], [1.668, 9.633, 13.406], [10.097, 3.695, 23.584], [8.845, 4.774, 20.553], [4.728, 7.899, 21.208], [0.067, 2.046, 16.882], [10.345, 9.217, 20.656], [1.414, 7.684, 19.929], [7.039, 2.981, 16.647], [0.336, 2.091, 22.651], [5.43, 5.536, 24.835], [1.376, 7.461, 21.845], [5.736, 2.045, 23.11], [7.106, 4.733, 16.046], [3.743, 9.127, 24.794], [5.158, 3.742, 19.738], [10.513, 5.681, 22.982], [7.769, 7.314, 23.62], [5.736, 5.757, 19.995], [1.828, 8.126, 17.527], [6.389, 3.435, 21.382], [6.815, 4.537, 25.81], [0.249, 0.297, 17.897], [0.535, 7.236, 24.09], [5.663, 9.578, 24.775], [1.891, 4.044, 19.621], [3.547, 4.31, 20.89], [7.577, 2.402, 23.876], [6.696, 7.601, 21.703], [8.597, 1.992, 17.695], [1.063, 5.819, 19.326], [2.155, 2.199, 23.71], [1.64, 0.662, 21.721], [2.907, 0.27, 23.538], [6.228, 7.606, 24.946], [5.03, 7.987, 16.893], [7.125, 5.447, 21.318], [4.099, 1.842, 21.918], [6.548, -0.009, 23.158], [4.789, 3.822, 23.812], [4.894, 9.477, 19.652], [3.676, 6.267, 25.338], [3.028, 3.803, 22.763], [3.401, 7.332, 19.749], [3.662, 0.501, 20.437], [8.711, 8.993, 24.237], [10.055, 0.527, 23.681], [3.325, -0.017, 17.104], [9.068, 2.123, 25.915], [9.704, 3.333, 15.561], [2.003, 5.362, 23.303], [4.623, 1.013, 24.362], [0.641, 0.4, 19.887], [2.231, 1.804, 19.368], [8.345, 0.651, 24.796], [6.646, 5.531, 23.208], [10.441, 8.86, 22.903], [8.469, 3.778, 25.011], [4.843, 1.726, 19.251], [2.248, 9.674, 19.622], [9.687, 1.733, 20.75], [2.626, 7.394, 24.093], [1.622, 9.326, 23.842], [3.737, 8.671, 18.098], [3.546, 1.98, 17.534], [7.531, 10.182, 20.296], [0.111, 3.364, 18.532], [0.498, 0.438, 15.159], [7.471, 6.851, 17.815], [5.509, 10.14, 15.122], [1.447, 9.849, 16.656], [1.932, 2.572, 16.548], [4.276, 5.421, 15.845], [0.468, 5.853, 16.21], [9.934, 1.878, 13.41], [7.316, 0.946, 11.988], [0.563, 3.114, 12.517], [5.158, 2.36, 16.438]]}, "run_times": ["melt and quench of 2 cells with the learned potential PET-MAD, 64 runs (157 atoms): 2,923 to 5,324 s each on 4 vCPUs (AMD EPYC, Intel Xeon).", "r²SCAN relaxation, 126 runs (157 atoms): 111 to 1,093 s each on 16 vCPUs (AMD EPYC, Intel Xeon).", "HSE06 single point, 4 runs (157 atoms): 379 to 848 s each on 16 vCPUs (AMD EPYC, Intel Xeon)."]}